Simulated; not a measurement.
{"formula": "Ce3Tl5", "space_group": "Cmcm", "property": "a calculation that gave no result", "of": {"calculation": "small strains"}, "method": {"name": "small strains, for the crystal as relaxed in r²SCAN", "program": "The DFT code for the ground state"}, "notes": ["The remaining notes are on the crystal's structure and ground state.", "r²SCAN leaves the 4f electron of trivalent Ce at the Fermi level, which can make an insulator a metal. A partly filled 4f shell has several states in r²SCAN, and a calculation can end in one that is up to 0.1 eV per atom above the lowest.", "r²SCAN can give a metal moments that are too large, or that the real one lacks, and can choose the wrong order."], "caution": "The crystal's structure or ground state is in some doubt; see the notes after the results.", "structure": {"cell": {"a": 10.436, "b": 8.433, "c": 10.64}, "sites": [["Ce", "4c", 0, 0.1224, 0.25], ["Ce", "8e", 0.2957, 0, 0], ["Tl", "4c", 0, 0.5055, 0.25], ["Tl", "8f", 0, 0.1973, 0.5464], ["Tl", "8g", 0.2159, 0.7864, 0.25]], "relaxed_in": "r²SCAN", "starting_structure": "a calculated one from the Open Quantum Materials Database"}, "ground_state": {"method": "r²SCAN", "program": "dft", "energy_above_hull_meV_per_atom": 0, "magnetic_order": "antiferromagnetic", "kind_of_order_is_decided_in_this_method": false}, "notes_on_the_results": {"notes": ["A strained cell's electrons did not reach self-consistency.", "The remaining notes are on the crystal's structure and ground state.", "The magnetic order is undecided, since the lowest states are too close to rank with confidence."]}, "run_times": {"this_calculation": ["r²SCAN relaxation in a fixed cell for the elastic constants, with its SCF unconverged, 4 runs (16 atoms, 245 k-points, spin-polarised): 17 to 37 min each on 16 vCPUs (AMD EPYC), summing to 1.7 h."]}}